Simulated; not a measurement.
{"formula": "Rb2UCl5", "space_group": "Pnma", "property": "a calculation that gave no result", "of": {"calculation": "harmonic phonons", "settings": {"functional": "r2SCAN+U", "listed": true}}, "method": {"name": "harmonic phonons, for the crystal as relaxed in r²SCAN+U (U = 1 eV on uranium)", "program": "dft"}, "notes": ["The remaining notes are on the crystal's structure and ground state.", "The ground state's moments on uranium are the spins alone, without the orbital moments that spin–orbit coupling brings. The real moments on uranium, and their order, may be quite different, or they may vanish.", "In our tests on UO₂, CeO₂ and CeF₃, the gap in r²SCAN+U was about 1 to 3 eV too narrow (against the measured gaps in Chen and Kaltsoyannis, J. Phys. Chem. C 126, 11426, 2022; Lukens et al., Chemical Science, 2023; and Itoh et al., Journal of Luminescence, 2009).", "With spin–orbit coupling a gap in r²SCAN+U is usually too narrow, so it needn't be nearer the real one than the gap without.", "r²SCAN+U can choose the wrong magnetic order, or give one to a crystal that really has none."], "caution": "Some of these results are doubtful; see the notes after them.", "structure": {"cell": {"a": 13.232, "b": 9.002, "c": 8.231}, "sites": [["Rb", "8d", 0.1711, 0.0058, 0.0532], ["U", "4c", 0.0039, 0.25, 0.5714], ["Cl", "4c", 0.0089, 0.25, 0.9142], ["Cl", "4c", 0.1781, 0.25, 0.3779], ["Cl", "4c", 0.2991, 0.25, 0.8399], ["Cl", "8d", 0.0763, 0.5419, 0.6614]], "relaxed_in": "r²SCAN+U (U = 1 eV on uranium)", "starting_structure": "a calculated one from the Materials Project"}, "ground_state": {"method": "r²SCAN+U", "program": "dft", "energy_above_hull_meV_per_atom": 0, "magnetic_order": "ferromagnetic", "kind_of_order_is_decided_in_this_method": false}, "notes_on_the_results": {"notes": ["The spectrum isn't settled, since shifts of the atoms by about 0.003 Å changed the energy or the moments by more than harmonic forces allow.", "The remaining notes are on the crystal's structure and ground state.", "The magnetic order is undecided, since the lowest states are too close to rank with confidence.", "The ground state's band edges weren't searched for again with spin–orbit coupling, so its gap with that may be too wide."]}, "run_times": {"this_calculation": ["r²SCAN+U single point, 29 runs (32 atoms, 32 k-points, spin-polarised): 2.2 to 75 min each on 16 vCPUs (AMD EPYC), summing to 26 h."]}}